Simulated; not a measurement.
{"conductor": "RuAl (CsCl type)", "space_group": "Pm-3m (221)", "shape": "a free-standing (111) film with both faces ending in Al", "atoms_in_the_bare_cut's_repeat": "Al5Ru4", "nominal_thickness_nm_at_r²SCAN's_lattice": 0.78, "series": ["The (111) films of RuAl (CsCl type) with both faces ending in Al", "Conductors' bare films of about 0.7 nm in thickness"], "about": "The ballistic conductance counts the channels that are open along the current, with the atoms at rest. It's the most that this perfect periodic structure could pass, with ideal contacts, and isn't a resistivity: a real line conducts far less once it's longer than a mean free path, and roughness can scatter its surface's states most.", "method": "Plane-wave PAW DFT in VASP, in r²SCAN, PBEsol, RPBE and PBEsol+SOC, at 450 eV, with the datasets Al and Ru_pv, about 15 Å of vacuum and no dipole correction. The structure is r²SCAN's, and in PBEsol and RPBE it's scaled evenly to that method's own bulk volume, without being relaxed again. PBEsol+SOC adds spin–orbit coupling to PBEsol's converged potential, without further self-consistency. The self-consistent run, which gives the work function, has a Gaussian smearing of 0.06 eV, and k-points that span 60 Å or more. In its fixed potential we took the bands and their slopes at 604 k-points in r²SCAN, on a mesh that is 3 times as fine near the Fermi level. Our own script then continued each level linearly across its cell of that mesh, found the chemical potential at 300 K, and averaged the number of open channels over the electrons' energies. The bulk's values are calculated likewise, along the same direction. The nominal thickness is that of a layer that holds the conductor's atoms at the bulk's mean volume for an atom. The excess energy is at 0 K, over as much of the bulk crystal as its atoms make, with the rest as Al metal. That is a lower bound, as the conductor may form a richer compound before it can stand beside that element. 1 fΩ m² is 10⁻¹⁵ Ω m², and one quantum is 77.5 µS.", "structure_found_by": "It's a flat cut through the crystal. It keeps r²SCAN's bulk lattice along its plane, in the shortest repeat. PBEsol relaxed all its atoms, both as cut and from a shaken start with no symmetry. The shaken one ended no lower, to within 5 meV, so r²SCAN then relaxed the other. Longer repeats and other packings weren't searched, so it needn't be the lowest form, and a real film might reconstruct or break up. r²SCAN's relaxation has 0.1 eV of smearing, and k-points that span 40 Å or more. With those it also tried a start with parallel moments and one with mixed signs. No moment of 0.1 μB stayed that lowers the cell by 3 meV, so the final runs start with no spin.", "tests": "Our sums gave free electrons' exact conductance within 1% in one, two and three dimensions, but they can miscount at a node or a small gap, usually upwards, unless the mesh there is very fine. Several metals' bulk conductances are within about 1% of those that a second code, our DFT code, gave by another method, and CoSi's and CuAl2's within 3%. A finer mesh moved most tested bulks' by at most about 1%. In seven films, of Cu, Ru, Mo, NiAl, MoP, CoSi and NbAs, a cutoff of 600 eV, 5 Å more vacuum, denser k-points or a finer mesh for the bands moved r²SCAN's conductance by at most 1.1%, its excess energy by 0.4% and its work function by 0.03 eV (0.7%). ", "lab_check": "The conductance hasn't been checked against measurements. The work functions missed our check, on 24 clean faces of ten elements, in films of 1.5 nm or more, against Derry, Kern and Worth's recommended values (as arXiv:1902.07811 quotes them). On average r²SCAN's were 0.28 eV (5.9%) off, PBEsol's 0.20 eV (4.2%) and RPBE's 0.41 eV (8.7%), mostly too low, where our mark was 5%. Their changes between faces were 38 to 43% off, against a mark of 35%, though about 89% had the right sign.", "results": {"r²SCAN": {"ballistic_conductance_along": {"[10-1]": {"in_quanta_of_2e2_over_h_per_nm_of_width": 5.04, "per_area_of_the_cross_section_per_fOhm_m2": 0.504, "the_bulk's_per_fOhm_m2": 1.36, "over_the_bulk's": 0.37, "quanta_with_the_chemical_potential_shifted_by_eV": {"-0.2": 5.86, "-0.1": 6.18, "+0.1": 5.06, "+0.2": 6.06}, "conductivity_over_the_bulk's_if_all_states_had_one_lifetime": 0.195}, "[1-21]": {"in_quanta_of_2e2_over_h_per_nm_of_width": 5.01, "per_area_of_the_cross_section_per_fOhm_m2": 0.501, "the_bulk's_per_fOhm_m2": 1.37, "over_the_bulk's": 0.366, "quanta_with_the_chemical_potential_shifted_by_eV": {"-0.2": 5.84, "-0.1": 6.15, "+0.1": 5.03, "+0.2": 6.02}, "conductivity_over_the_bulk's_if_all_states_had_one_lifetime": 0.195}}, "density_of_states_at_the_chemical_potential_per_eV_and_atom_of_the_conductor": 0.453, "the_bulk's_density_of_states": 0.773, "work_function_eV": 4.56, "excess_energy_eV_per_atom": 0.422, "excess_energy_per_nominal_surface_J_m2": 1.97}, "PBEsol": {"lengths_scaled_by": 0.9978, "ballistic_conductance_along": {"[10-1]": {"in_quanta_of_2e2_over_h_per_nm_of_width": 5.3, "per_area_of_the_cross_section_per_fOhm_m2": 0.531, "the_bulk's_per_fOhm_m2": 1.37, "over_the_bulk's": 0.387, "quanta_with_the_chemical_potential_shifted_by_eV": {"-0.2": 7.26, "-0.1": 6.54, "+0.1": 5.18, "+0.2": 6.3}, "conductivity_over_the_bulk's_if_all_states_had_one_lifetime": 0.196}, "[1-21]": {"in_quanta_of_2e2_over_h_per_nm_of_width": 5.34, "per_area_of_the_cross_section_per_fOhm_m2": 0.535, "the_bulk's_per_fOhm_m2": 1.37, "over_the_bulk's": 0.389, "quanta_with_the_chemical_potential_shifted_by_eV": {"-0.2": 7.27, "-0.1": 6.56, "+0.1": 5.24, "+0.2": 6.31}, "conductivity_over_the_bulk's_if_all_states_had_one_lifetime": 0.196}}, "density_of_states_at_the_chemical_potential_per_eV_and_atom_of_the_conductor": 0.544, "the_bulk's_density_of_states": 0.794, "work_function_eV": 4.56, "excess_energy_eV_per_atom": 0.442, "excess_energy_per_nominal_surface_J_m2": 2.07}, "RPBE": {"lengths_scaled_by": 1.0125, "ballistic_conductance_along": {"[10-1]": {"in_quanta_of_2e2_over_h_per_nm_of_width": 5.22, "per_area_of_the_cross_section_per_fOhm_m2": 0.515, "the_bulk's_per_fOhm_m2": 1.33, "over_the_bulk's": 0.388, "quanta_with_the_chemical_potential_shifted_by_eV": {"-0.2": 6.92, "-0.1": 6.36, "+0.1": 5.06, "+0.2": 5.97}, "conductivity_over_the_bulk's_if_all_states_had_one_lifetime": 0.198}, "[1-21]": {"in_quanta_of_2e2_over_h_per_nm_of_width": 5.23, "per_area_of_the_cross_section_per_fOhm_m2": 0.517, "the_bulk's_per_fOhm_m2": 1.33, "over_the_bulk's": 0.388, "quanta_with_the_chemical_potential_shifted_by_eV": {"-0.2": 6.91, "-0.1": 6.37, "+0.1": 5.06, "+0.2": 5.93}, "conductivity_over_the_bulk's_if_all_states_had_one_lifetime": 0.198}}, "density_of_states_at_the_chemical_potential_per_eV_and_atom_of_the_conductor": 0.565, "the_bulk's_density_of_states": 0.855, "work_function_eV": 4.4, "excess_energy_eV_per_atom": 0.367, "excess_energy_per_nominal_surface_J_m2": 1.68}, "PBEsol+SOC": {"lengths_scaled_by": 0.9978, "ballistic_conductance_along": {"[10-1]": {"in_quanta_of_2e2_over_h_per_nm_of_width": 5.25, "per_area_of_the_cross_section_per_fOhm_m2": 0.526, "the_bulk's_per_fOhm_m2": 1.34, "over_the_bulk's": 0.393, "quanta_with_the_chemical_potential_shifted_by_eV": {"-0.2": 7.22, "-0.1": 6.48, "+0.1": 5.04, "+0.2": 5.59}, "conductivity_over_the_bulk's_if_all_states_had_one_lifetime": 0.192}, "[1-21]": {"in_quanta_of_2e2_over_h_per_nm_of_width": 5.27, "per_area_of_the_cross_section_per_fOhm_m2": 0.528, "the_bulk's_per_fOhm_m2": 1.34, "over_the_bulk's": 0.394, "quanta_with_the_chemical_potential_shifted_by_eV": {"-0.2": 7.18, "-0.1": 6.46, "+0.1": 5.09, "+0.2": 5.58}, "conductivity_over_the_bulk's_if_all_states_had_one_lifetime": 0.192}}, "density_of_states_at_the_chemical_potential_per_eV_and_atom_of_the_conductor": 0.558, "the_bulk's_density_of_states": 0.787}}, "agreement_on_the_conductance_per_area": {"[10-1]": {"range_across_methods_as_percent_of_their_mean": 5, "it_is": "below the bulk's in every method"}, "[1-21]": {"range_across_methods_as_percent_of_their_mean": 7, "it_is": "below the bulk's in every method"}}, "inside_the_film": {"about": "In r²SCAN. The shares of the conductance along [10-1] weigh each state by its projections on the atoms' spheres, which favour d orbitals.", "layers": 9, "spacings_of_the_top_layers_in_the_bulk_and_here_A": [[0.861, 0.617], [0.861, 0.941], [0.861, 0.883]], "percent_of_the_conductance_by_layer_from_the_top": [["Al", 2.9], ["Ru", 31.0], ["Al", 1.0], ["Ru", 14.8], ["Al", 0.6], ["Ru", 14.8], ["Al", 1.0], ["Ru", 31.0], ["Al", 2.9]]}, "structure_in_r²SCAN": {"repeat_A": [[4.2186, 0.0, 0.0], [2.1093, 3.6534, 0.0]], "currents'_directions": {"[10-1]": [1.0, 0.0, 0.0], "[1-21]": [0.0, -1.0, 0.0]}, "atoms_A": [["Al", 2.109, 1.218, 7.683], ["Ru", 4.219, 2.436, 8.3], ["Al", 0.0, 0.0, 9.241], ["Ru", 2.109, 1.218, 10.125], ["Al", 4.219, 2.436, 10.95], ["Ru", 0.0, 0.0, 11.775], ["Al", 2.109, 1.218, 12.659], ["Ru", 4.219, 2.436, 13.6], ["Al", 0.0, 0.0, 14.217]]}, "run_times": ["r²SCAN relaxation of a bulk crystal, in VASP, 3 runs (1 to 2 atoms): 12 to 28 s each on 16 vCPUs (AMD EPYC).", "r²SCAN bands of a bulk crystal, in VASP (2 atoms): 431 s on 16 vCPUs (Intel Xeon).", "PBEsol relaxation of a bulk crystal, in VASP, 4 runs (1 to 2 atoms): 6 to 12 s each on 16 vCPUs (AMD EPYC, Intel Xeon).", "PBEsol bands of a bulk crystal, in VASP (2 atoms): 132 s on 16 vCPUs (Intel Xeon).", "RPBE relaxation of a bulk crystal, in VASP, 4 runs (1 to 2 atoms): 6 to 16 s each on 16 vCPUs (AMD EPYC).", "RPBE bands of a bulk crystal, in VASP (2 atoms): 176 s on 16 vCPUs (Intel Xeon).", "PBEsol bands with spin–orbit coupling of a bulk crystal, in VASP (2 atoms): 924 s on 16 vCPUs (AMD EPYC).", "PBEsol relaxation of a film, in VASP, 2 runs (9 atoms): 73 to 312 s each on 16 vCPUs (AMD EPYC, Intel Xeon).", "r²SCAN relaxation of a film, in VASP (9 atoms): 207 s on 16 vCPUs (Intel Xeon).", "r²SCAN single point of a film, in VASP, 2 runs (9 atoms): 244 to 331 s each on 16 vCPUs (AMD EPYC).", "r²SCAN bands of a film, in VASP (9 atoms): 3,123 s on 16 vCPUs (AMD EPYC).", "r²SCAN single point of a bulk crystal, in VASP, 2 runs (1 to 2 atoms): 20 to 91 s each on 16 vCPUs (AMD EPYC).", "PBEsol bands of a film, in VASP (9 atoms): 1,293 s on 16 vCPUs (AMD EPYC).", "PBEsol single point of a bulk crystal, in VASP, 2 runs (1 to 2 atoms): 5 to 25 s each on 16 vCPUs (AMD EPYC, Intel Xeon).", "RPBE bands of a film, in VASP (9 atoms): 1,916 s on 16 vCPUs (AMD EPYC).", "RPBE single point of a bulk crystal, in VASP, 2 runs (1 to 2 atoms): 37 to 47 s each on 16 vCPUs (AMD EPYC).", "PBEsol bands with spin–orbit coupling of a film, in VASP (9 atoms): 7,480 s on 16 vCPUs (Intel Xeon)."]}